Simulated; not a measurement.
{"formula": "AgVF5", "space_group": "C2/c", "property": "electronic permittivity and Born charges", "method": {"name": "HSE06 perturbation theory, with the ions held, on the structure from r²SCAN+U (U = 1 eV on V), in its magnetic order", "program": "dft", "known_error": "In our tests of HSE06 on 15 magnetic insulators, beside four in which it gave no value or didn't finish, the electronic permittivity was typically 6% from the measured one, and no crystal's mean error was much over 10%, except in two compounds of Eu, whose values were 20 and 51% too high."}, "notes": ["The indices and the reflectance, at normal incidence, hold well below the gap and above the vibrations, and the polarisability is by Clausius and Mossotti's relation. A single permittivity is a mean over directions, and the single index and the reflectance follow from the mean electronic permittivity. The principal indices are listed lowest first, and the birefringence is their spread.", "Tensors have x along a and y in the plane of a and b, and a Born tensor is that of the atom at its site's listed position, with a row for each direction of the field. An element's sites are numbered in the structure's order.", "The remaining notes are on the crystal's structure and ground state.", "In our tests on five chlorides and bromides, the gap in r²SCAN with a U was up to 1.5 eV too narrow. We have tested no fluoride, whose gap may be several eV too narrow.", "r²SCAN+U can choose the wrong magnetic order, or give one to a crystal that really has none.", "A U can give moments to a compound with one d electron that really has none, as it does the metal SrVO₃, and VO₂, whose ions really pair."], "caution": "Some of these results are doubtful; see the notes after them.", "values": {"electronic_permittivity": 2.63, "refractive_index": 1.62, "principal_refractive_indices": [1.558, 1.629, 1.678], "birefringence": 0.12, "reflectance_below_the_gap": 0.056, "electronic_polarisability_Å3_per_formula_unit": 8.63, "electronic_permittivity_tensor": [[2.73, 0, 0.16], [0, 2.65, 0], [0.16, 0, 2.51]], "born_charges_e": [{"site": "Ag", "mean": 1.4, "tensor": [[1.32, 0, 0.01], [0, 1.44, 0], [0.01, 0, 1.43]]}, {"site": "V", "mean": 4.7, "tensor": [[4.82, 0.27, 0.22], [-0.03, 4.67, -0.03], [0.18, -0.05, 4.6]]}, {"site": "F1", "mean": -1.33, "tensor": [[-0.8, 0, 0.87], [0, -0.6, 0], [0.88, 0, -2.58]]}, {"site": "F2", "mean": -1.21, "tensor": [[-0.67, -0.28, 0.11], [-0.23, -2.12, 0], [0.11, 0.05, -0.83]]}, {"site": "F3", "mean": -1.18, "tensor": [[-2.0, -0.3, -0.66], [-0.25, -0.63, -0.11], [-0.64, -0.12, -0.89]]}]}, "structure": {"cell": {"a": 8.879, "b": 6.523, "c": 7.658, "beta": 112.26}, "sites": [["Ag", "4e", 0, 0.5201, 0.25], ["V", "4a", 0, 0, 0], ["F", "4e", 0, 0.9609, 0.25], ["F", "8f", 0.0529, 0.2764, 0.5018], ["F", "8f", 0.2089, 0.0678, 0.0999]], "relaxed_in": "r²SCAN+U (U = 1 eV on V)", "starting_structure": "a calculated one from the Open Quantum Materials Database"}, "ground_state": {"method": "r²SCAN+U", "program": "dft", "energy_above_hull_meV_per_atom": 0, "magnetic_order": "antiferromagnetic", "kind_of_order_is_decided_in_this_method": false}, "notes_on_the_results": {"notes": ["Where the gap without exact exchange is narrow or closed, as it is here, HSE06's electronic permittivity can be far off.", "The structure's stability wasn't tested in HSE06. In r²SCAN+U a vibration at Γ is imaginary, at 30i cm⁻¹.", "The remaining notes are on the crystal's structure and ground state.", "The magnetic order is undecided, since the lowest states are too close to rank with confidence.", "The gap depends on the order: in r²SCAN+U and on the same k-points, another state, with a net moment of 1.0 μB per formula unit, has a gap that is 0.19 eV narrower."]}, "run_times": {"this_property": ["HSE06 single point (14 atoms, 45 k-points, spin-polarised): 6.1 min on 16 vCPUs (AMD EPYC).", "HSE06 DFPT permittivity and Born charges with their ground state (14 atoms, 45 k-points, further k-points of its own for the field's response, spin-polarised): 7.2 min on 32 vCPUs (AMD EPYC).", "Together these used 5.4 vCPU-hours."]}}